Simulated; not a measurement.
{"formula": "LiTiNiAl", "space_group": "F-43m", "property": "orbital make-up of the electronic states", "method": {"name": "r²SCAN, with Löwdin's projections of the states", "program": "our DFT code", "known_error": "In our tests on 61 crystals, our DFT code and VASP agreed within 0.05 eV on a centre and 1 point on a share nine times in ten, but another choice of orbitals often changes a share by 10 to 60% of itself, and typically moves a centre by 0.1 eV, or by 0.3 for an early metal's d and 0.7 for a metal's p."}, "notes": ["Our DFT code projects the states on free atoms' orbitals, made orthogonal by Löwdin's method, and our own script averages over energy, so counts and shares are approximate.", "A shell's centre is the mean energy of the middle 80% of its filled states, over all its element's atoms, and its marks are the means around their 10% and 90% points. Its count includes its share of the bonds, so a formally empty shell has one too.", "Energies are from the valence-band top, and states are counted down to −12 eV, or −17 for Ti 3d and Al 3p. A shell may have gaps between its marks, so its centre is a mean and needn't be a level. Weight in a distant band can pull a mark far out, and the centre too.", "The shares of the highest filled and the lowest empty state are means over any states that are degenerate with them. Those within 0.3 eV can differ, since a flatter band nearby can outweigh that state.", "The rest of the states lies in shells that aren't named, such as most elements' outer s, or in no orbital, as between the atoms. Most metals' empty p shells aren't projected on, so their neighbours' counts and shares take in part of that weight.", "The remaining notes are on the crystal's structure and ground state.", "In an intermetallic compound, boride, carbide or silicide of a transition metal, the gap in r²SCAN can be too wide as well as too narrow."], "values": {"filled_shells": {"Ti 3d": {"electrons_per_atom": 3.0, "centre_eV": -1.33, "lower_mark_eV": -3.6, "upper_mark_eV": -0.2}, "Ni 3d": {"electrons_per_atom": 8.8, "centre_eV": -2.06, "lower_mark_eV": -2.9, "upper_mark_eV": -1.1}, "Al 3p": {"electrons_per_atom": 2.9, "centre_eV": -2.09, "lower_mark_eV": -4.4, "upper_mark_eV": -0.3}}, "shares_within_0.3_eV_of_the_valence_band_top_percent": {"Ti 3d": 50, "Al 3p": 24, "Ni 3d": 19, "the rest": 7}, "shares_within_0.3_eV_of_the_conduction_band_bottom_percent": {"Ti 3d": 52, "Ni 3d": 31, "Al 3p": 10, "the rest": 7}, "shares_of_the_highest_filled_state_percent": {"Ti 3d": 78, "Al 3p": 12, "Ni 3d": 3, "the rest": 7}, "shares_of_the_lowest_empty_state_percent": {"Ti 3d": 44, "Ni 3d": 37, "Al 3p": 11, "the rest": 8}}, "structure": {"cell": {"a": 5.897}, "sites": [["Li", "4a", 0, 0, 0], ["Ti", "4c", 0.25, 0.25, 0.25], ["Ni", "4b", 0.5, 0.5, 0.5], ["Al", "4d", 0.75, 0.75, 0.75]], "relaxed_in": "r²SCAN", "starting_structure": "a calculated one from the Open Quantum Materials Database"}, "ground_state": {"method": "r²SCAN", "program": "our DFT code", "energy_above_hull_meV_per_atom": 0, "magnetic_order": "none"}, "run_times": {"this_property": ["Our DFT code, r²SCAN single point with density of states (4 atoms, 9×9×9 k-mesh, 16×16×16 k-mesh for the density of states): 12 s on 4 vCPUs (Intel Xeon)."]}}